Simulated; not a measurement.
{"formula": "YCuMg14O16", "space_group": "P4/mmm", "property": "spin–orbit splittings at the band edges", "method": {"name": "r²SCAN with spin–orbit coupling", "program": "dft", "known_error": "In our tests on 11 semiconductors with no atom heavier than tellurium, r²SCAN's split-off energies were typically 5% under the measured ones (in Carrier and Wei, arXiv:cond-mat/0403409), while its gaps are usually too narrow, and its spin splittings have had only one test against measurement (Sakano et al., arXiv:1205.3005)."}, "notes": ["The bands, and so the gap, were made self-consistent with spin–orbit coupling, with no atom moved.", "The crystal has an inversion, which with time reversal keeps every level twofold, so no band's spins are split.", "But for a few atoms, the crystal's cell is nearly 16 copies of a smaller one. The smaller cell's bands and phonon branches are folded into this one's zone, so a gap may be direct, or a state or mode lie at Γ, only by that folding.", "Coordinates of k are in the reciprocal axes of the conventional cell.", "The remaining notes are on the crystal's structure and ground state.", "r²SCAN binds monovalent Cu in oxides too weakly against divalent Cu and the metal, by about 0.1 eV for each Cu atom in our test against measurement. So it makes Cu₂O unstable against CuO and Cu, though the real one is stable.", "r²SCAN puts Cu's and Ag's filled d levels too high, so such a compound's gap is typically 0.8 to 1.5 eV too narrow, and can close."], "caution": "The crystal's structure or ground state is in some doubt; see the notes after the results.", "structure": {"cell": {"a": 8.586, "c": 4.268}, "sites": [["Y", "1a", 0, 0, 0], ["Cu", "1c", 0.5, 0.5, 0], ["Mg", "2f", 0, 0.5, 0], ["Mg", "4j", 0.2619, 0.2619, 0], ["Mg", "4m", 0.2652, 0, 0.5], ["Mg", "4o", 0.2563, 0.5, 0.5], ["O", "1b", 0, 0, 0.5], ["O", "1d", 0.5, 0.5, 0.5], ["O", "2e", 0, 0.5, 0.5], ["O", "4k", 0.2495, 0.2495, 0.5], ["O", "4l", 0.2577, 0, 0], ["O", "4n", 0.2347, 0.5, 0]], "relaxed_in": "r²SCAN", "starting_structure": "a calculated one from the Alexandria database"}, "values": {"r²SCAN_gap_without_the_coupling_eV": 0.82, "r²SCAN_gap_with_the_coupling_eV": 0.81, "valence_top_at": "near k = (0.17, 0, 0.5)", "conduction_bottom_at": "Γ", "valence_spin_splitting_meV": 0, "valence_spin_splitting_coefficient_α_eV_Å": 0, "conduction_spin_splitting_meV": 0, "conduction_spin_splitting_coefficient_α_eV_Å": 0}, "ground_state": {"method": "r²SCAN", "program": "dft", "energy_above_hull_meV_per_atom": 105, "magnetic_order": "none"}, "notes_on_the_results": {"notes": ["Without the coupling, neither edge is a threefold level that lies clear of the other bands, so no split-off energy is given.", "The remaining notes are on the crystal's structure and ground state.", "Learned potentials relaxed some other structures of this formula and put them higher, and DFT didn't calculate them, so one may still be lower."]}, "run_times": {"this_property": ["r²SCAN+SOC single point with band energies (32 atoms, 72 k-points, with a search for the band edges over many further k-points): 23 s on 16 vCPUs (AMD EPYC)."]}}